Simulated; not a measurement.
{"defect": "interstitial O", "stack": "amorphous Al₂O₃ between Mo(110) electrodes with 6.2 more O per nm²", "series": ["Interstitial O, in a stack of amorphous Al₂O₃ between Mo(110) electrodes with 6.2 more O per nm², by its depth"], "model": "The clean cell has 259 atoms and an area of 112 Å², with sides of 10.3 and 10.9 Å. It repeats the electrode and the oxide with no vacuum, so it's a shorted capacitor with two interfaces, whose outer planes of metal are 19.3 Å apart. The electrode is 5 atomic planes of bcc Mo(110). It has r²SCAN's lattice. The oxide has 7 O atoms beyond its formula for each interface. So thin a glass lies partly in layers along the electrodes. The learned potential PET-MAD melted the oxide and cooled it over 19 ps to its bulk's density, with springs that kept the electrode whole and the layers from mixing. r²SCAN took one of 3 such stacks, in which less space charge was frozen than in the lowest, tried 14 local disturbances on it (none of the last round lowered it by over 0.06 eV), and relaxed its atoms and period. It is one model, and a real interface has many structures. A barrier comes from a straight line through the oxide's inner potentials, extended towards the metal, though in a glass they can bend. ", "method": "Plane-wave PAW DFT, with waves that fade out about a cutoff of 510 eV and end at 561, a shifted 2×2×1 k-mesh and 0.2 eV of Gaussian smearing, extrapolated to none. The meta-GGA r²SCAN and the screened hybrid HSE06 each relaxed all the atoms, and the meta-GGA LAK is a single point on r²SCAN's structures. Each functional's last run had a search for lower electronic states, and a free spin unless a note says otherwise. A hybrid gives the oxide the widest gap of these, and is the least suited to the metal. The learned potential PET-MAD relaxed 29 starts at this site. r²SCAN relaxed 3 of the resulting forms, and then the lowest with its ions moved as for a higher and a lower charge. HSE06 began from r²SCAN's lowest, from any near rival of another charge, and with those moves if a level lay near the Fermi level. Before r²SCAN's lowest form was chosen, another learned potential relaxed 64 distortions of the best so far, and r²SCAN relaxed 1 of the new forms that it gave. The lattice is the clean stack's. Every formation energy includes r²SCAN's step to a 4×4×1 mesh, which is −0.02 eV. The oxide's band edges are its bulk's in the same functional, lined up by the potential at its inner atoms. A glass's lie in the tails of its bands. The cell is neutral, so any charge on the defect comes from the electrodes, whose Fermi level sets it. Every value is for this cell's 8.9 × 10¹³ defects per cm², with no correction to a lone defect. Inside the oxide that density favours smaller charges, lowers a positive defect's levels and raises a negative one's. No value has vibrations or temperature.", "known_errors": "Against 10 measured barriers for electrons, in stacks with stoichiometric interfaces, HSE06 was 1.34 eV off on average (42% of their size), mostly too low. That failed our check, as it did no better between like cases than predicting no change. Against 8 measured barriers for electrons, in stacks with oxidised interfaces, HSE06 was 0.80 eV off on average (25% of their size), mostly too low. That failed our check, as it did no better between like cases than predicting no change. A defect's shift of the barrier had the measured sign in 9 of 9 cases in HSE06, as a median over sites, though 7 of those medians were under 0.1 eV. No formation energy or size of a shift was checked. Where this model's barriers differ from a real gate's, a defect inside the oxide can take another charge there, and its energy differs by about its charge times that. In r²SCAN, doubling the cell's area (at one k-point) lowered the formation energies of charged defects inside the oxide by 0.07 to 0.21 eV in HfO₂ (four cases, averaging 3.5% of their mean size) and by 0.4 to 0.5 eV in SiO₂ (three, 23%). It moved two in amorphous Al₂O₃ by −0.1 and +0.7 eV, the second of which had rebuilt the small cell's glass, and two at an interface by up to 0.06 eV. A harder search, from other random starts, agreed within 0.02 eV in 22 of 23 sampled cases, and lowered one O vacancy in a glass by 1.4 eV (23%). Both used only PET-MAD. Further starts from another learned potential lowered 5 of 50 cases by over 0.1 eV, by a median of 0.4 eV (19%) and up to 4.8, and the method says whether this case had those. No search annealed, so a lower form can still be missed, above all in a glass.", "notes": ["Only places within 3 to 4 Å of one void were tried, and in a glass a search from 1 Å away has ended half an eV apart."], "conventions": "A formation energy exchanges atoms with O₂ molecules. Edges and peaks count from the Fermi level, and the near atoms' places from the defect, with z rising through the oxide from interface 1 to 2. The barrier runs from the Fermi level to the oxide's conduction edge, and HSE06's is for its own relaxed stack. The bands' shift fades towards a far electrode because the two are shorted. The barrier's shift follows that of the bands back to the nearer interface, and a positive one raises the electrode's effective work function. A peak is one in the density of Kohn–Sham states on the oxide's atoms near the defect, between −5 and +2.8 eV, and isn't a charge transition level. An orbital of both spins that lay wholly on those atoms would count as two states.", "formation_energy_eV": {"HSE06": -4.48, "LAK": -4.66, "r²SCAN": -4.77}, "electron_barrier_of_the_clean_interface_eV": {"HSE06": 1.69, "LAK": 1.5, "r²SCAN": 1.46}, "shift_of_that_barrier_eV": {"HSE06": 0.3, "LAK": 0.33, "r²SCAN": 0.31}, "agreement_of_the_functionals": {"formation_energy": "the same sign in all, with a spread of 0.29 eV, or 6% of its mean size", "shift_of_the_barrier": "the same sign in all, with a spread of 0.03 eV, or 10% of its mean size"}, "relaxed_structure": {"HSE06": {"bonds_angstrom": {"O260": {"Al161": 1.75, "Al201": 1.8, "Al217": 1.91}}, "new_bonds_between_host_atoms_angstrom": {"Mo78–O130": 2.13, "Mo79–O130": 2.08, "Mo80–O130": 2.14}, "broken_bonds_angstrom": {"Mo80–O165": 3.16, "O130–Al161": 3.56, "O130–Al201": 3.19}, "largest_move_of_a_host_atom_angstrom": {"within 5 Å": 2.43, "beyond": 0.22}, "near_atoms_angstrom": {"O260": [0.0, 0.0, 0.0], "Al161": [0.47, 1.66, -0.3], "Al201": [-1.7, -0.42, -0.41], "Al217": [1.06, -1.58, -0.19], "O147": [-0.81, -2.49, -0.09], "O250": [0.55, 1.52, -2.09], "O130": [0.83, -1.39, -2.09], "O172": [0.74, -1.79, 1.82], "O152": [-2.27, -0.89, 1.24], "Al174": [-0.99, -2.07, 1.65], "O163": [-2.6, 1.03, -0.83], "O205": [2.82, -0.93, -0.07], "O109": [-0.77, 2.88, 0.14], "O108": [1.96, 2.23, 0.51], "O165": [-1.91, -0.96, -2.13], "Mo79": [-0.24, -0.15, -3.38], "Al197": [-2.46, 2.65, -0.32]}}, "r²SCAN": {"bonds_angstrom": {"O260": {"Al161": 1.75, "Al201": 1.8, "Al217": 1.91}}, "new_bonds_between_host_atoms_angstrom": {"Mo78–O130": 2.14, "Mo79–O130": 2.09, "Mo80–O130": 2.15}, "broken_bonds_angstrom": {"Mo80–O165": 3.16, "O130–Al161": 3.55, "O130–Al201": 3.19}, "largest_move_of_a_host_atom_angstrom": {"within 5 Å": 2.43, "beyond": 0.2}}}, "other_minima_without_the_electronic_search": {"r²SCAN": [{"eV_higher": 2.06, "bonded_to": "three Al"}, {"eV_higher": 2.12, "bonded_to": "two Al"}, {"eV_higher": 6.43, "bonded_to": "one Al and one O"}]}, "electrons": {"HSE06": {"oxide_edges_nearest_the_defect_in_the_clean_stack_eV": {"valence": -3.76, "conduction": 1.68}, "those_edges_as_the_layer_of_defects_shifts_them_eV": {"valence": -3.56, "conduction": 1.88}, "peaks_that_it_adds_in_that_gap": "none found", "bader_electrons_gained_by_the_electrode": -1.02, "bader_charges": {"O260": -1.71, "Al161": 2.57, "Al201": 2.57, "Al217": 2.59}, "their_changes_from_the_clean_stack": {"Al161": 0.0, "Al201": 0.0, "Al217": 0.02}, "spin_on_the_near_atoms_muB": 0.0, "shift_of_the_oxide's_bands_eV_by_distance_from_that_interface": {"4 Å": 0.19, "8 Å": 0.19, "10 Å": 0.15, "13 Å": 0.1, "16 Å": 0.05}}, "LAK": {"oxide_edges_nearest_the_defect_in_the_clean_stack_eV": {"valence": -2.98, "conduction": 1.5}, "those_edges_as_the_layer_of_defects_shifts_them_eV": {"valence": -2.76, "conduction": 1.72}, "peaks_that_it_adds_in_that_gap": "none found", "bader_electrons_gained_by_the_electrode": -1.03, "bader_charges": {"O260": -1.72, "Al161": 2.59, "Al201": 2.59, "Al217": 2.61}, "their_changes_from_the_clean_stack": {"Al161": 0.0, "Al201": 0.0, "Al217": 0.02}, "spin_on_the_near_atoms_muB": 0.0, "shift_of_the_oxide's_bands_eV_by_distance_from_that_interface": {"4 Å": 0.22, "8 Å": 0.22, "10 Å": 0.17, "13 Å": 0.11, "16 Å": 0.06}}, "r²SCAN": {"oxide_edges_nearest_the_defect_in_the_clean_stack_eV": {"valence": -2.92, "conduction": 1.45}, "those_edges_as_the_layer_of_defects_shifts_them_eV": {"valence": -2.71, "conduction": 1.67}, "peaks_that_it_adds_in_that_gap": "none found", "bader_electrons_gained_by_the_electrode": -1.0, "bader_charges": {"O260": -1.72, "Al161": 2.58, "Al201": 2.58, "Al217": 2.6}, "their_changes_from_the_clean_stack": {"Al161": 0.0, "Al201": 0.0, "Al217": 0.02}, "spin_on_the_near_atoms_muB": 0.0, "shift_of_the_oxide's_bands_eV_by_distance_from_that_interface": {"4 Å": 0.21, "8 Å": 0.21, "10 Å": 0.16, "13 Å": 0.11, "16 Å": 0.06}}}, "run_times": ["search of the defect's forms with the learned potential PET-MAD (260 atoms): 604 s on 16 vCPUs (AMD EPYC).", "relaxation with r²SCAN, 7 runs (259 to 260 atoms): 69 to 1,165 s each on 16 vCPUs (AMD EPYC, Intel Xeon).", "single point with r²SCAN, 4 runs (259 to 260 atoms): 315 to 1,510 s each on 16 vCPUs (AMD EPYC, Intel Xeon).", "relaxations with a learned potential, and not DFT (260 atoms): 15 s on one shared H100.", "single point with HSE06, 2 runs (259 to 260 atoms): 152 to 155 s each on one H200.", "relaxation with HSE06 (259 atoms): 38 s on one H100.", "single point with HSE06 (259 atoms): 148 s on one H100.", "relaxation with HSE06 (260 atoms): 35 s on one H200.", "single point with LAK, 2 runs (259 to 260 atoms): 894 to 2,090 s each on 16 vCPUs (AMD EPYC, Intel Xeon)."]}